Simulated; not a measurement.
{"formula": "Sc2Os5B4", "space_group": "Pbam", "property": "relaxed structure and formation energy", "method": {"name": "r²SCAN", "program": "our DFT code", "known_error": "On alloys and other crystals with few anions or none in our tests, it missed measured formation enthalpies by 0.05 eV per atom and volumes by 1.5% on average. Its competing phases and elements may have used any of our builds. Put on one zero, their energies agreed within 0.13 meV per atom in nine of ten, but about one magnetic run in fifty ended in another state."}, "notes": ["A learned potential took the relaxation's first steps, and DFT finished it. No distortion of lower symmetry was looked for, except any that an order of spins or orbitals brings, so the crystal may be unstable against one.", "The values with spin–orbit coupling rest on a further run, with no atom moved. All the others leave it out. In our tests on six compounds, our DFT code and VASP differed by 0.01 eV per atom on average in the coupling's effect on the formation energy.", "The hull is built from a list of measured and predicted phases of these elements, in the same method. Most of those were relaxed by a learned potential and then loosely by DFT, which in a few left the potential's cell as it was.", "In our tests the cohesive energies of 22 transition metals missed by 0.4 eV per atom on average, and a compound carries its elements' errors in proportion.", "The states at the Fermi level are averaged over about 0.1 eV.", "A label such as Os1 counts that element's sites, in the structure's order.", "The formation energy is relative to hcp Sc (ferromagnetic in r²SCAN, unlike the real metal; the moments lower that metal by about 40 meV per Sc atom), hcp Os and α-rhombohedral B.", "Our list of phases has no other structure of this formula, so none was compared."], "values": {"formation_energy_eV_per_atom": -0.526, "energy_above_hull_meV_per_atom": 11, "cohesive_energy_eV_per_atom": 7.2, "band_gap_eV": 0.0, "states_at_fermi_level_per_eV_per_atom": 0.15, "unenhanced_sommerfeld_coefficient_mJ_per_K2_per_mol_of_atoms": 0.36, "density_g_per_cm3": 13.9, "volume_Å3_per_atom": 11.78, "magnetic_order": "none", "formation_energy_with_spin_orbit_eV_per_atom": -0.499, "band_gap_with_spin_orbit_eV": 0.0, "states_at_fermi_level_with_spin_orbit_per_eV_per_atom": 0.16, "dimensions_of_bonding": 3, "is_polar": false, "nearest_neighbours_Å": {"B–B": 1.93, "Os–B": 2.18, "Sc–Os": 2.66}, "neighbours": {"Sc": "10 Os (6 at 2.66 to 2.75 and 4 at 3.13 to 3.18 Å), 5 B (1 at 2.71, 2 at 2.76 and 2 at 2.85 Å) and 2 Sc at 3.01 Å", "Os1": "4 B at 2.22 Å, 4 Sc at 2.71 Å and 6 Os (2 at 2.77, 2 at 2.94 and 2 at 3.01 Å)", "Os2": "4 B (2 at 2.18 and 2 at 2.26 Å), 4 Sc (2 at 2.66 and 2 at 2.75 Å) and 6 Os at 2.77 to 3.01 Å", "Os3": "6 B at 2.29 Å, 7 Os at 2.87 to 3.01 Å and 4 Sc (2 at 3.13 and 2 at 3.18 Å)", "B1": "1 B at 1.93 Å, 6 Os (2 at 2.18 and 4 at 2.29 Å) and 2 Sc at 2.76 and 2.85 Å", "B2": "6 Os (2 at 2.22, 2 at 2.26 and 2 at 2.29 Å) and 3 Sc (1 at 2.71, 1 at 2.76 and 1 at 2.85 Å)"}, "lowest_mixture_of_other_formulas": [{"formula": "ScOsB2", "space_group": "Pnma", "share_of_atoms": 0.727, "formation_energy_eV_per_atom": -0.738, "structure_is_from": "the Materials Project"}, {"formula": "Os", "share_of_atoms": 0.273}], "energy_above_that_mixture_meV_per_atom": 11}, "structure": {"cell": {"a": 8.511, "b": 10.107, "c": 3.012}, "sites": [["Sc", "4g", 0.1559, 0.1806, 0], ["Os", "2b", 0, 0, 0.5], ["Os", "4h", 0.0959, 0.7382, 0.5], ["Os", "4h", 0.1587, 0.4521, 0.5], ["B", "4g", 0.0382, 0.5899, 0], ["B", "4g", 0.1484, 0.8984, 0]], "relaxed_in": "r²SCAN", "before_relaxation": {"source": "a calculated one from the Materials Project", "space_group": "Pbam", "cell": {"a": 8.573, "b": 10.182, "c": 3.033}, "sites": [["Sc", "4g", 0.1562, 0.1811, 0], ["Os", "2b", 0, 0, 0.5], ["Os", "4h", 0.0956, 0.7382, 0.5], ["Os", "4h", 0.1586, 0.4521, 0.5], ["B", "4g", 0.0373, 0.5898, 0], ["B", "4g", 0.1474, 0.898, 0]]}}, "notes_on_the_results": {"notes": ["The relaxed crystal is itself among the listed phases, one from the Materials Project, and the Materials Project or the COD lists a sample in its space group.", "No lower state came from starting with parallel spins."]}, "run_times": {"relaxation_and_ground_state": ["Our DFT code, r²SCAN single point, 4 runs (22 atoms): from 15 s (120 k-points, light settings) to 45 s (360 k-points) on 4 vCPUs (Intel Xeon 6975P-C), summing to 1.9 min.", "Our DFT code, r²SCAN single point (22 atoms, 120 k-points, spin-polarised, light settings): 12 s on 16 vCPUs (Intel Xeon).", "Our DFT code, r²SCAN relaxation (22 atoms, 162 k-points, 5 steps): 10 s on 16 vCPUs (AMD EPYC).", "Our DFT code, r²SCAN single point with band energies (22 atoms, 180 k-points, bands at 183 k-points): 2.4 min on 4 vCPUs (Intel Xeon Platinum 8375C).", "Our DFT code, r²SCAN single point with density of states (22 atoms, 108 k-points, 864-point k-mesh for the density of states): 33 s on 4 vCPUs (AMD EPYC 9R45).", "Our DFT code, r²SCAN+SOC single point with density of states (22 atoms, 108 k-points, 864-point k-mesh for the density of states): 6 s on one H100 GPU.", "Together these used 25 vCPU-minutes and 6 s of an H100."]}}